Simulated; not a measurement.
{"formula": "P4S6", "space_group": "P2_1/m", "property": "orbital make-up of the electronic states", "method": {"name": "r²SCAN+rVV10, with Löwdin's projections of the states", "program": "our DFT code", "known_error": "In our tests on 61 crystals, our DFT code and VASP agreed within 0.05 eV on a centre and 1 point on a share nine times in ten, but another choice of orbitals often changes a share by 10 to 60% of itself, and typically moves a centre by 0.1 eV, or by 0.3 for an early metal's d and 0.7 for a metal's p."}, "notes": ["Our DFT code projects the states on free atoms' orbitals, made orthogonal by Löwdin's method, and our own script averages over energy, so counts and shares are approximate.", "A shell's centre is the mean energy of the middle 80% of its filled states, over all its element's atoms, and its marks are the means around their 10% and 90% points. Its count includes its share of the bonds, so a formally empty shell has one too.", "Energies are from the valence-band top, and states are counted down to −17 eV. A shell may have gaps between its marks, so its centre is a mean and needn't be a level. Weight in a distant band can pull a mark far out, and the centre too.", "The shares of the highest filled and the lowest empty state are means over any states that are degenerate with them. Those within 0.3 eV can differ, since a flatter band nearby can outweigh that state.", "The rest of the states lies in shells that aren't named, such as most elements' outer s, or in no orbital, as between the atoms.", "The remaining notes are on the crystal's structure and ground state.", "In a crystal of molecules, the gap in r²SCAN+rVV10 was typically 35 to 45% narrower than by G₀W₀ in our tests."], "values": {"filled_shells": {"P 3p": {"electrons_per_atom": 3.0, "centre_eV": null, "lower_mark_eV": null, "upper_mark_eV": -1.3}, "S 3p": {"electrons_per_atom": 4.4, "centre_eV": -2.74, "lower_mark_eV": -7.2, "upper_mark_eV": -0.5}}, "shares_within_0.3_eV_of_the_valence_band_top_percent": {"S 3p": 84, "P 3p": 11, "the rest": 5}, "shares_within_0.3_eV_of_the_conduction_band_bottom_percent": {"S 3p": 37, "P 3p": 32, "the rest": 31}, "shares_of_the_highest_filled_state_percent": {"S 3p": 75, "P 3p": 19, "the rest": 5}, "shares_of_the_lowest_empty_state_percent": {"S 3p": 38, "P 3p": 28, "the rest": 33}}, "structure": {"cell": {"a": 6.621, "b": 10.584, "c": 6.728, "beta": 90.53}, "sites": [["P", "2e", 0.1826, 0.25, 0.391], ["P", "2e", 0.7089, 0.25, 0.5216], ["P", "4f", 0.2516, 0.6112, 0.7321], ["S", "2e", 0.6465, 0.25, 0.0602], ["S", "2e", 0.9908, 0.25, 0.6498], ["S", "4f", 0.0653, 0.0893, 0.2408], ["S", "4f", 0.3958, 0.0469, 0.7488]], "relaxed_in": "r²SCAN+rVV10", "starting_structure": "a calculated one from the Materials Project"}, "ground_state": {"method": "r²SCAN+rVV10", "program": "our DFT code", "energy_above_hull_meV_per_atom": 15, "magnetic_order": "none"}, "notes_on_the_results": {"notes": ["Part of P 3p lies far down, among the s bands, which pull its lower mark down to −13.4 eV, and can pull its centre too, which comes out at −5.53 eV, so neither is given as a value.", "The remaining notes are on the crystal's structure and ground state.", "Another structure of this formula, one from the Materials Project in space group P2_1/c, made of separate P₄S₆ molecules whose atoms are bonded differently, lies 5 meV per atom below the crystal."]}, "run_times": {"this_property": ["Our DFT code, r²SCAN+rVV10 single point with density of states (20 atoms, 48 k-points, 486-point k-mesh for the density of states): 40 s on 16 vCPUs (AMD EPYC)."]}}